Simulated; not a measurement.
{"formula": "Eu3S2F4", "space_group": "I4/mmm", "property": "magnetic ordering temperature, exchange couplings and magnons", "method": {"name": "r²SCAN+U (U = 5.4 eV on Eu) linear response, with a classical Monte Carlo", "program": "The DFT code and UppASD 6.0.2", "known_error": "Our tests had too few crystals with such spins to give its error."}, "notes": ["These values belong to the calculated collinear order, which may well not be the real one, and another order would have others.", "In our tests on weakly coupled magnets, this response put near neighbours' couplings up to 4 meV too far in favour of the calculated order, which can be more than europium's whole coupling in a salt.", "The spins are turned slightly, with all the electrons free to relax, and the energy is mapped on E = −Σ J e·e over pairs of unit vectors, so a positive J favours parallel spins.", "The response is on a k-mesh of 675 points, with 102 empty bands and a smearing of 0.1 eV.", "The Curie–Weiss temperature is much rougher than an ordering temperature, and can have the wrong sign where couplings compete.", "An element's sites are numbered as they come in the structure.", "The remaining notes are on the crystal's structure and ground state.", "r²SCAN can make the volume of a compound of divalent Eu 5% too small.", "r²SCAN can choose the wrong magnetic order in a metal."], "caution": "Some of these results are doubtful; see the notes after them.", "values": {"curie_temperature_K": null}, "structure": {"cell": {"a": 3.972, "c": 19.502}, "sites": [["Eu", "2a", 0, 0, 0], ["Eu", "4e", 0, 0, 0.3416], ["S", "4e", 0, 0, 0.1941], ["F", "8g", 0, 0.5, 0.0683]], "relaxed_in": "r²SCAN", "starting_structure": "a calculated one from the Materials Project"}, "ground_state": {"method": "r²SCAN", "program": "dft", "energy_above_hull_meV_per_atom": 13, "magnetic_order": "ferromagnetic", "kind_of_order_is_decided_in_this_method": false}, "notes_on_the_results": {"notes": ["None of the figures below is given as a value, since its Eu has the moment of the trivalent ion, whose real orbital moment cancels its spin, so that the real crystal may lack the model's spins on Eu.", "An oxide or a halide without a gap is often a false metal, whose couplings can be far from the real crystal's.", "In this calculation it is a metal. Its spins are Eu1 6.26 and Eu2 6.36 μB, with what they induce around them. The moment on S (0.37 μB) counts as induced, and not as a spin.", "The chief couplings in meV, each with the first atom's number of such neighbours: Eu1–Eu1 +0.36 (4 at 3.97 Å); Eu2–Eu2 +5.78 (4 at 3.97 Å), +6.69 (4 at 4.54 Å), +1.72 (4 at 5.62 Å), +0.91 (8 at 7.23 Å); Eu1–Eu2 +0.37 (8 at 4.18 Å). They are chosen by strength, number and nearness, and the strongest left out is Eu2–Eu2 +0.51 (4 at 9.15 Å).", "All of one atom's couplings add up to: Eu1 +5.80, Eu2 +66.0 meV. The model fades them out between 7 and 14 Å, and each sum is of the faded ones, though the chief couplings are given whole.", "In the model this order is stable against every small turn, so no spiral, canting or other order lies lower.", "In a classical Monte Carlo (UppASD) it orders at 159 K, against 248 K in mean field. Near its ordering temperature its more weakly coupled spins have lost most of their order, which loosens the ties among the rest. So that temperature is from a second Monte Carlo, on a larger sample that is shaped for the stiffness left there. It is only an estimate, and may be the temperature at which the order spreads across one of that sample's layers. The Curie–Weiss temperature is +179 K.", "Magnons, by UppASD's linear spin-wave theory without anisotropy: their band is 26 meV wide, and the stiffness D of ħω = Dq² is 33 meV Å², the geometric mean of three principal values that run from 11 to 57. That is an exchange stiffness A of 1.6 pJ/m. The higher magnons would be broadened by the electrons' spin flips.", "The remaining notes are on the crystal's structure and ground state.", "Its Eu has a moment of about 6 μB, which marks it as trivalent, or nearly so. The real trivalent ion has no moment in its ground state, since its orbital moment, which is left out here, cancels its spin. r²SCAN also puts its one empty majority-spin 4f level at or just above the Fermi level, which closes any real gap or makes it far too narrow.", "The magnetic order is undecided, since the lowest states are too close to rank with confidence.", "r²SCAN puts europium's filled 4f states too high, which often closes a gap, and then makes its magnetic order unreliable. In that functional the crystal's electrons nearly fill whole bands, so the real one may well be a semiconductor."]}, "run_times": {"this_property": ["r²SCAN+U single point (9 atoms, 100 k-points, spin-polarised, light settings): 28 s on 4 vCPUs (AMD EPYC).", "r²SCAN+U single point with exchange couplings (9 atoms, 675 k-points, spin-polarised): 11 min on 16 vCPUs (AMD EPYC).", "UppASD, classical Heisenberg Monte Carlo temperature scan with the model's ground state and spin waves (3 spins and 308 couplings per cell, supercells of some thousands of spins): 35 s on 16 vCPUs (AMD EPYC).", "UppASD, classical Heisenberg Monte Carlo temperature scan on a larger sample (a supercell of some tens of thousands of spins): 3.1 min on 16 vCPUs (AMD EPYC).", "Together these used 4.0 vCPU-hours."]}}